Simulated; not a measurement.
{"formula": "Mn6TiO12", "space_group": "P-1", "property": "band gap", "method": {"name": "HSE06, without phonons or spin–orbit coupling", "program": "dft", "known_error": "In our tests on 44 magnetic insulators of 3d metals, HSE06 missed the measured gap, mostly an edge of absorption, by 0.7 eV on average, and was usually too wide."}, "notes": ["The least direct gap is taken within one spin.", "HSE06's band edges were sought on its k-mesh, at points where the ground state's bands lie at or near their edges, and where its own levels pointed to a narrower gap. So a place that symmetry doesn't fix is usually taken from those bands, and is only rough.", "Coordinates of k are in the reciprocal axes of the conventional cell.", "The remaining notes are on the crystal's structure and ground state.", "r²SCAN+U can choose the wrong magnetic order, or give one to a crystal that really has none.", "With a U, an order of the d orbitals can distort a crystal far more than it really does."], "structure": {"cell": {"a": 5.718, "b": 5.901, "c": 6.039, "alpha": 100.04, "beta": 100.22, "gamma": 101.28}, "sites": [["Mn", "2i", 0.1353, 0.3084, 0.587], ["Mn", "2i", 0.2779, 0.6275, 0.0968], ["Mn", "2i", 0.3856, 0.8522, 0.646], ["Ti", "1a", 0, 0, 0], ["O", "2i", 0.0713, 0.8966, 0.6932], ["O", "2i", 0.1123, 0.3128, 0.9737], ["O", "2i", 0.1716, 0.6141, 0.3905], ["O", "2i", 0.3323, 0.9626, 0.1283], ["O", "2i", 0.3738, 0.5947, 0.7978], ["O", "2i", 0.3987, 0.1652, 0.5585]], "relaxed_in": "r²SCAN+U (U = 1.7 eV on Mn and 1.4 eV on Ti)", "starting_structure": "a calculated one from the Alexandria database"}, "values": {"band_gap_eV": 1.86, "gap_type": "indirect", "valence_top_at": "zone-boundary point k = (−0.5, 0.5, 0.5)", "conduction_bottom_at": "zone-boundary point k = (0.5, −0.5, 0)", "least_direct_gap_eV": 2.0, "least_direct_gap_at": "near k = (0.25, 0.49, −0.27)", "sizes_of_the_largest_moments_within_atomic_spheres_μB": {"Mn": 3.32}}, "ground_state": {"method": "r²SCAN+U", "program": "dft", "energy_above_hull_meV_per_atom": 85, "band_gap_eV": 0.66, "magnetic_order": "ferromagnetic"}, "notes_on_the_results": {"notes": ["Both edges belong to the majority spin.", "The remaining notes are on the crystal's structure and ground state.", "The crystal's relaxation began in space group R-3 with 19 atoms in the primitive cell, and didn't keep that symmetry.", "The gap depends on the magnetic order: on the k-points of the final runs in r²SCAN+U, an order with opposed spins at +13.8 meV per Mn has a gap about 0.4 eV wider than the given order's."]}, "run_times": {"this_property": ["HSE06 single point with band energies (19 atoms, 48 k-points, bands at 7 k-points, spin-polarised): 40 s on 16 vCPUs (AMD EPYC)."]}}